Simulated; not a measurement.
{"material": "amorphous Zr₉₁Al₉ oxynitride with 23% N", "family": "amorphous high-κ oxides", "design": {"base": "Zr", "second": "Al", "second_percent": 9, "third": null, "third_percent": 0, "fourth": null, "fourth_percent": 0, "nitrogen": 23}, "nominal_atomic_percent": {"Al": 3.27, "N": 14.65, "O": 49.03, "Zr": 33.05}, "method": "One cell of this glass, which learned potentials quenched from the melt and DFT then relaxed. One cell's values scatter about the glass's. Springs kept the hot anions from pairing. So fast a quench leaves more disorder than a real glass has, and the composition may really crystallise or unmix. VASP then calculated the cells in r²SCAN+rVV10 at one k-point, without spin. A cell counts as relaxed if no force is over 0.15 eV/Å. A learned potential proposes how the ions follow a strain or a field, and directions in which it slides are pinned. That can leave one cell's modulus a fifth too high. The moduli are Voigt's averages, an upper bound. Neighbours are counted within 1.32 times the cation's usual distance to its three nearest anions, and their means are over the cations. The mean bond length averages each kind of bond's median. The formation energy is from the elements' crystals and molecules, whose runs had their own cutoff and k-meshes, with no correction. The electrons' responses are plain r²SCAN's. The spectrum is of independent electrons on a finer mesh, with the empty bands raised by HSE06's shift. Tauc's line is fitted where α is 30,000 to 200,000 per cm, and no gap is given where it ends well below the cells' lowest transitions. The index is at 633 nm, from ε∞ in a finite field, with that spectrum's dispersion.", "check_against_measurements": {"summary": "Against measurements on dense films and bulk glasses of oxides and oxynitrides, this method's mean error, and its root-mean-square error in a change, were: density 1% low and 5% (45 cases); Young's modulus 18% low and 21% (29 cases); index 1% high and 3% (34 cases); dielectric constant κ 3% low and 37% (76 cases); Tauc gap 13% low and 23% (31 cases, and 1 with no value). Over amorphous materials of all sorts, they were 1% high and 2% for 50 bond lengths, and 1% high and 13% for 53 coordination numbers. No formation energy or thermal conductivity was compared.", "properties": {"density": {"bar": "met", "least_change_taken_as_resolved": "12%"}, "Young's modulus": {"bar": "missed, with an error in a change of 21% (23% among films), against a bar of 11% and 64% for predicting no change", "least_change_taken_as_resolved": "26%"}, "refractive index": {"bar": "missed, with an error in a change of 4.1% among films, against a bar of 3.5% and 19% for predicting no change", "least_change_taken_as_resolved": "7%"}, "dielectric constant κ": {"bar": "missed, with an error in a change of 37% (45% among films), against a bar of 15% and 90% for predicting no change", "least_change_taken_as_resolved": "57%"}, "Tauc gap": {"bar": "missed, with an error in a change of 23%, against a bar of 9% and 39% for predicting no change", "least_change_taken_as_resolved": "26%"}, "mean bond length": {"bar": "missed, with an error in a change of 2.7% among films, against a bar of 2% and 22% for predicting no change", "least_change_taken_as_resolved": "4%"}, "mean coordination number": {"bar": "missed, with an error in a change of 13% (15% among films), against a bar of 10% and 69% for predicting no change", "least_change_taken_as_resolved": "17%"}}}, "known_limit": "In the comparison with measurements, five of nine films with much La or Zr had a calculated κ of 1.6 to 1.8 times the measured one, though two of LaLuO₃ had a third too little. So a rise in κ that comes from adding either may not be real.", "atoms_in_the_cell": {"Al": 3, "N": 15, "O": 48, "Zr": 33}, "density_g_per_cm3": 5.284, "youngs_modulus_gpa": 139.064, "mean_coordination": 5.861, "mean_bond_length_angstrom": 2.122, "formation_energy_ev_per_atom": -3.099, "static_dielectric_constant": 22.828, "refractive_index": 2.331, "tauc_gap_ev": 3.842, "bulk_modulus_gpa": 134.539, "shear_modulus_gpa": 52.369, "electronic_dielectric_constant": 5.154, "hse06_gap_between_levels_at_gamma_ev": 4.032, "failures": [], "structure_from_the_learned_potential": {"cubic_cell_side_angstrom": 10.835, "positions_angstrom": {"Al": [[7.906, 5.818, 5.792], [6.464, 4.725, 0.453], [4.759, 7.742, 2.971]], "N": [[3.152, 8.663, 3.134], [0.385, 4.294, 5.142], [4.313, 10.566, 1.173], [8.459, 1.457, 8.782], [9.349, 10.234, 7.061], [2.544, 7.33, 10.412], [5.297, 5.272, 9.915], [4.773, 4.72, 6.851], [6.601, 9.85, 6.926], [1.033, 9.177, 4.805], [6.419, 8.573, 2.984], [3.056, 2.998, 1.987], [7.642, 0.964, 4.839], [9.896, 10.545, 2.892], [8.445, 8.824, 4.862]], "O": [[2.269, 3.524, 7.6], [7.119, 0.409, 1.874], [10.326, 4.078, 8.877], [8.619, 2.551, 1.224], [2.62, 6.608, 5.319], [0.917, 8.057, 1.619], [8.79, 8.243, 1.263], [4.246, 0.667, 7.932], [6.083, 2.261, 6.782], [6.246, 10.797, 10.068], [2.612, 9.443, 6.999], [2.373, 0.869, 3.276], [7.262, 3.477, 10.234], [10.266, 6.243, 10.377], [0.774, 1.176, 8.382], [4.875, 6.257, 3.946], [9.3, 6.591, 6.49], [4.714, 2.863, 8.995], [7.61, 4.249, 6.455], [9.07, 7.943, 8.759], [1.385, 10.627, 0.921], [3.015, 3.739, 5.001], [4.863, 0.228, 4.093], [10.75, 1.251, 5.402], [4.257, 7.489, 7.953], [10.561, 4.756, 1.565], [4.641, 8.891, 5.494], [0.12, 2.503, 2.935], [2.311, 5.805, 2.464], [4.669, 7.834, 1.152], [6.69, 6.962, 6.346], [8.057, 5.773, 4.054], [3.725, 9.498, 9.562], [8.003, 5.567, 8.977], [1.11, 6.495, 7.78], [7.92, 5.559, 0.923], [2.648, 1.935, 10.409], [6.483, 8.144, 10.267], [5.103, 4.684, 1.562], [9.223, 10.753, 10.791], [8.505, 3.274, 3.815], [5.336, 3.006, 3.699], [2.078, 4.543, 10.442], [5.252, 2.114, 0.591], [0.5, 9.257, 9.477], [0.071, 2.543, 0.086], [2.818, 1.232, 5.783], [10.351, 6.738, 3.469]], "Zr": [[4.606, 7.157, 9.98], [9.987, 6.004, 8.273], [1.464, 7.518, 3.746], [4.583, 9.56, 7.542], [4.704, 6.555, 6.055], [10.155, 10.21, 5.022], [2.8, 9.036, 1.065], [3.818, 4.536, 3.206], [10.009, 4.652, 3.525], [8.23, 7.165, 10.43], [6.121, 9.576, 1.058], [1.24, 6.089, 0.691], [1.147, 2.882, 9.201], [10.384, 9.66, 1.199], [3.955, 2.522, 6.904], [8.216, 8.491, 6.937], [1.41, 1.783, 1.49], [4.457, 1.407, 2.49], [6.871, 2.946, 4.961], [7.577, 1.406, 10.63], [1.82, 5.047, 6.278], [9.406, 4.076, 0.012], [1.345, 2.296, 4.648], [1.925, 8.311, 8.585], [2.91, 10.114, 4.812], [4.333, 0.739, 10.012], [7.659, 0.772, 7.062], [8.722, 1.378, 2.904], [10.109, 0.044, 8.86], [3.913, 3.713, 0.009], [6.438, 9.897, 4.656], [8.378, 7.632, 3.255], [6.295, 4.195, 8.268]]}}, "structure_relaxed_by_dft": {"cubic_cell_side_angstrom": 10.855, "positions_angstrom": {"Al": [[7.922, 5.843, 5.815], [6.481, 4.746, 0.458], [4.75, 7.745, 2.963]], "N": [[3.141, 8.664, 3.135], [0.412, 4.326, 5.198], [4.31, 10.593, 1.153], [8.446, 1.456, 8.808], [9.355, 10.258, 7.055], [2.546, 7.361, 10.432], [5.31, 5.271, 9.937], [4.789, 4.742, 6.858], [6.619, 9.875, 6.928], [1.037, 9.197, 4.804], [6.416, 8.573, 2.991], [3.122, 2.988, 1.967], [7.625, 0.974, 4.843], [9.908, 10.6, 2.89], [8.457, 8.829, 4.852]], "O": [[2.284, 3.496, 7.627], [7.054, 0.425, 1.916], [10.34, 4.077, 8.908], [8.639, 2.533, 1.234], [2.628, 6.632, 5.346], [0.907, 8.058, 1.622], [8.791, 8.261, 1.27], [4.284, 0.668, 7.928], [6.11, 2.289, 6.788], [6.249, 10.8, 10.093], [2.637, 9.443, 7.004], [2.395, 0.885, 3.288], [7.307, 3.512, 10.269], [10.27, 6.243, 10.381], [0.708, 1.174, 8.402], [4.867, 6.263, 3.935], [9.308, 6.626, 6.51], [4.744, 2.862, 9.004], [7.628, 4.276, 6.479], [9.1, 7.97, 8.781], [1.365, 10.645, 0.947], [3.035, 3.74, 5.014], [4.857, 0.207, 4.097], [10.727, 1.25, 5.343], [4.287, 7.497, 7.973], [10.552, 4.793, 1.565], [4.659, 8.914, 5.507], [0.238, 2.617, 2.96], [2.292, 5.786, 2.466], [4.673, 7.87, 1.148], [6.698, 7.002, 6.313], [8.082, 5.75, 4.081], [3.732, 9.519, 9.569], [7.997, 5.598, 8.956], [1.105, 6.519, 7.799], [7.932, 5.587, 0.922], [2.655, 1.935, 10.417], [6.488, 8.147, 10.271], [5.118, 4.699, 1.559], [9.209, 10.775, 10.834], [8.57, 3.249, 3.842], [5.372, 3.01, 3.703], [2.088, 4.547, 10.47], [5.296, 2.115, 0.553], [0.505, 9.283, 9.509], [0.087, 2.554, 0.111], [2.821, 1.225, 5.803], [10.369, 6.741, 3.481]], "Zr": [[4.61, 7.161, 9.997], [9.998, 6.002, 8.288], [1.458, 7.504, 3.765], [4.604, 9.578, 7.567], [4.714, 6.583, 6.047], [10.177, 10.218, 5.002], [2.783, 9.063, 1.066], [3.838, 4.53, 3.207], [10.058, 4.642, 3.553], [8.247, 7.18, 10.448], [6.118, 9.579, 1.04], [1.221, 6.095, 0.691], [1.135, 2.87, 9.225], [10.392, 9.677, 1.203], [3.982, 2.528, 6.917], [8.233, 8.508, 6.954], [1.448, 1.789, 1.515], [4.516, 1.399, 2.483], [6.906, 2.989, 4.97], [7.555, 1.429, 10.655], [1.865, 5.059, 6.328], [9.43, 4.062, 0.025], [1.358, 2.307, 4.697], [1.924, 8.323, 8.6], [2.919, 10.134, 4.83], [4.345, 0.746, 10.016], [7.672, 0.78, 7.058], [8.675, 1.359, 2.913], [10.088, 0.017, 8.893], [3.931, 3.721, 10.852], [6.426, 9.898, 4.659], [8.364, 7.608, 3.254], [6.321, 4.204, 8.285]]}}, "run_times": ["melt and quench on the learned potential PET-MAD-S 1.6 (with VASP's single points, to correct its pressure), 6 runs (99 to 102 atoms): 6,214 to 12,239 s each on 4 vCPUs (AMD EPYC).", "r²SCAN+rVV10 relaxation in VASP, 6 runs (99 to 102 atoms): 265 to 603 s each on 16 vCPUs (AMD EPYC, Intel Xeon).", "r²SCAN response to a field in VASP, 4 runs (99 to 102 atoms): 1,186 to 2,412 s each on 16 vCPUs (AMD EPYC, Intel Xeon).", "r²SCAN+rVV10 force constants in VASP, 4 runs (99 to 102 atoms): 496 to 761 s each on 16 vCPUs (AMD EPYC).", "r²SCAN+rVV10 elastic constants in VASP, 6 runs (99 to 102 atoms): 742 to 1,518 s each on 16 vCPUs (AMD EPYC, Intel Xeon).", "HSE06 levels in VASP, 4 runs (99 to 102 atoms): 193 to 289 s each on 16 vCPUs (AMD EPYC, Intel Xeon).", "r²SCAN optical spectrum in VASP, 4 runs (99 to 102 atoms): 682 to 1,298 s each on 16 vCPUs (AMD EPYC, Intel Xeon)."]}